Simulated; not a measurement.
{"formula": "BaZrO3", "space_group": "Pm-3m", "property": "a first look at the phonon spectrum and its stability", "method": {"name": "harmonic phonons in a learned potential, starting from the crystal as relaxed in r²SCAN", "program": "the learned potential PET-MAD", "settings": {"potential": "PET-MAD"}, "run_in": "PET-MAD", "by_quantity": ["highest phonon at Γ without LO–TO splitting: PET-MAD, harmonic, on a structure that the potential relaxed and DFT didn't"], "in_general": "The potential, and not DFT, relaxes the crystal. Force constants come from moving each atom in a supercell. A potential has no electric fields or spins, so the LO–TO splitting is missing. In PET-MAD, 14 of 217 non-magnetic crystals known at room temperature have imaginary modes, and nine in ten of the stable ones' entropies lie within 8% of measured ones (CRC Handbook; Robie and Hemingway, 1995). The potential gives the forces, and no DFT is run. Our own scripts relax the crystal, and find the force constants and frequencies at the calculated wavevectors. phonopy interpolates, and the scripts sum over its modes."}, "notes": ["Harmonic phonons in the learned potential PET-MAD, which learned r²SCAN, from moving each atom in a supercell at least 14 Å across. The potential itself relaxed the crystal, to 14.84 Å³ per atom, and every value here is for that structure, which DFT didn't relax. The potential has no electric fields, so a polar insulator's LO–TO splitting is missing, and the top of its spectrum may be too low.", "Dispersion: every mode's frequency in cm⁻¹ along three lines from Γ, in the reciprocal axes of the conventional cell, up to the wave that doubles the primitive cell. A point with * is interpolated."], "caution": "Some of these results are doubtful; see the notes after them.", "structure": {"cell": {"a": 4.205}, "sites": [["Ba", "1a", 0, 0, 0], ["Zr", "1b", 0.5, 0.5, 0.5], ["O", "3c", 0, 0.5, 0.5]], "relaxed_in": "r²SCAN", "starting_structure": "a measured one from the Crystallography Open Database"}, "values": {"has_no_imaginary_phonon_by_a_learned_potential": false, "lowest_optical_phonon_at_Γ_(negative_if_imaginary)_by_a_learned_potential_in_cm⁻¹": 106, "highest_phonon_at_Γ_without_the_LO_shift_by_a_learned_potential_in_cm⁻¹": 485, "lowest_phonon_among_the_waves_that_double_the_cell_(negative_if_imaginary)_by_a_learned_potential_in_cm⁻¹": -41, "most_imaginary_phonon_(negative_or_0_if_there_is_none)_by_a_learned_potential_in_cm⁻¹": -41, "top_of_the_phonon_spectrum_by_a_learned_potential_in_cm⁻¹": 801, "mean_phonon_frequency_by_a_learned_potential_in_cm⁻¹": null, "ratio_of_the_lowest_phonon_gap's_upper_edge_to_its_lower_(1_if_there_is_no_gap)_by_a_learned_potential": null, "zero-point_energy_by_a_learned_potential_in_meV_per_atom": null, "vibrational_entropy_at_298_K_by_a_learned_potential_in_J/(K·mol_of_atoms)": null, "harmonic_heat_capacity_at_298_K_by_a_learned_potential_in_J/(K·mol_of_atoms)": null}, "notes_on_the_results": {"notes": ["Stability: there are imaginary modes at 1 of the 6 wavevectors that were calculated. The lowest mode is 41i cm⁻¹ at R. It has 100% of its kinetic energy on O. O moves furthest. So in this potential the crystal would distort at 0 K. A potential can invent such a mode, and only DFT can settle it.", "At Γ the optical modes are at 106 (×3), 196 (×3), 203 (×3) and 485 (×3) cm⁻¹. The whole spectrum's top is 801 cm⁻¹.", "On the zone's boundary, where a wave doubles the cell, the lowest mode at each point is 41i cm⁻¹ at R, 63 cm⁻¹ at M and 84 cm⁻¹ at X.", "The following don't count as values, since they need every mode to be real. With every imaginary mode taken as a real one of the same size, the sums over the zone give a mean frequency of 276 cm⁻¹, a zero-point energy of 51.3 meV per atom, and at 298 K an entropy of 25.6 and a heat capacity of 20.9 J/(K·mol of atoms). The lowest gap in the spectrum runs from 429 to 455 cm⁻¹.", "Along (ζ, 0, 0), ζ = 0: 0 (×3), 106 (×3), 196 (×3), 203 (×3), 485 (×3); ζ = 1/8*: 37 (×2), 66, 118 (×2), 141, 203 (×2), 208, 210 (×2), 276, 485 (×2), 537; ζ = 1/4*: 60 (×2), 110, 131 (×2), 176, 209 (×2), 220, 231 (×2), 363, 481 (×2), 645; ζ = 3/8*: 76 (×2), 127 (×2), 135, 205, 209 (×2), 229, 247 (×2), 409, 475 (×2), 705; ζ = 1/2: 84 (×2), 119 (×2), 143, 206 (×2), 216, 233, 252 (×2), 428, 471 (×2), 714.", "Along (ζ, ζ, 0), ζ = 0: as above; ζ = 1/8*: 49, 55, 83, 125, 125, 145, 197, 209, 214, 226, 226, 322, 483, 495, 581; ζ = 1/4: 75, 80, 107, 131, 142, 185, 187, 221, 238, 272, 280, 401, 471, 513, 738; ζ = 3/8*: 82, 93, 102, 103, 135, 197, 204, 241, 258, 316, 325, 412, 459, 527, 782; ζ = 1/2: 63, 84, 98 (×2), 142, 205 (×2), 266 (×2), 343 (×2), 394, 455, 532, 777.", "Along (ζ, ζ, ζ), ζ = 0: as above; ζ = 1/8*: 62 (×2), 94, 134 (×2), 145, 190, 216 (×2), 243 (×2), 347, 494 (×2), 618; ζ = 1/4*: 92 (×2), 95, 146, 149 (×2), 213, 248 (×2), 304 (×2), 401, 512 (×2), 768; ζ = 3/8*: 72, 95 (×2), 105, 109 (×2), 280 (×2), 282, 340 (×2), 366, 523 (×2), 789; ζ = 1/2: 41i (×3), 114 (×3), 296 (×3), 353 (×3), 527 (×2), 801."], "on_the_method": {"caveats": ["Stability: there are imaginary modes at 1 of the 6 wavevectors that were calculated.", "The following don't count as values, since they need every mode to be real. With every imaginary mode taken as a real one of the same size, the sums over the zone give a mean frequency of 276 cm⁻¹, a zero-point energy of 51.3 meV per atom, and at 298 K an entropy of 25.6 and a heat capacity of 20.9 J/(K·mol of atoms)."]}}, "run_times": {"this_calculation": ["The learned potential PET-MAD, relaxation, and finite-displacement phonons in a supercell (160 atoms, 30 displacements): 39 s on 4 vCPUs (AMD EPYC).", "phonopy, phonon spectrum and thermal properties from given force constants (5 atoms): 1 s on 4 vCPUs (Intel Xeon).", "phonopy, phonon dispersion from given force constants (5 atoms): 1 s on 4 vCPUs (Intel Xeon).", "Together these used 2.7 vCPU-minutes."]}}